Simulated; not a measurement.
{"formula": "Sr6AgZn5", "space_group": "Cmmm", "property": "Bader charges", "method": {"name": "r²SCAN, with Bader's analysis of the density", "program": "our DFT code", "known_error": "In our tests on over 100 crystals, our DFT code's and VASP's mean charges of an element differed by 0.01 e in the median, and by about 0.3 e at most, in perchlorates, where our DFT code's match a calculation with all the electrons."}, "notes": ["A Bader charge is not an oxidation state: in a salt it's usually smaller, and in an alloy it also counts how the atoms share the space.", "Our own script averages the atoms' charges, and gives any maximum of the density on a bond between two like atoms of a non-metal or metalloid to those atoms.", "Electrons between the atoms, as in an electride, count as an atom's unless the density has a maximum there."], "values": {"mean_charges_e": {"Sr": 1.24, "Ag": -1.33, "Zn": -1.22}, "mean_basin_volumes_Å3": {"Sr": 22.0, "Ag": 38.6, "Zn": 36.3}}, "structure": {"cell": {"a": 5.497, "b": 16.502, "c": 7.762}, "sites": [["Sr", "4k", 0, 0, 0.2501], ["Sr", "8n", 0, 0.3334, 0.2507], ["Ag", "2b", 0.5, 0, 0], ["Zn", "2c", 0.5, 0, 0.5], ["Zn", "4i", 0, 0.1708, 0], ["Zn", "4j", 0, 0.1657, 0.5]], "relaxed_in": "r²SCAN", "starting_structure": "a calculated one from the Alexandria database"}, "ground_state": {"method": "r²SCAN", "program": "our DFT code", "energy_above_hull_meV_per_atom": 45, "magnetic_order": "none"}, "run_times": {"this_property": ["Our DFT code, r²SCAN single point with Bader charges (12 atoms, 270 k-points): 16 s on 16 vCPUs (AMD EPYC)."]}}